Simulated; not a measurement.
{"formula": "C14H40N6O16", "space_group": "P-1", "property": "Bader charges", "method": {"name": "r²SCAN+rVV10, with Bader's analysis of the density", "program": "our DFT code", "known_error": "In our tests on over 100 crystals, our DFT code's and VASP's mean charges of an element differed by 0.01 e in the median, and by about 0.3 e at most, in perchlorates, where our DFT code's match a calculation with all the electrons."}, "notes": ["Sites are numbered by element in the order of the structure's list, and are given only where an element's atoms differ by 0.05 e or more.", "A Bader charge is not an oxidation state: in a salt it's usually smaller, and in an alloy it also counts how the atoms share the space.", "Our own script averages the atoms' charges, and gives any maximum of the density on a bond between two like atoms of a non-metal or metalloid to those atoms.", "The remaining notes are on the crystal's structure and ground state.", "In a crystal of molecules, the gap in r²SCAN+rVV10 was typically 35 to 45% narrower than by G₀W₀ in our tests."], "values": {"mean_charges_e": {"C": 0.91, "H": 0.36, "O": -1.27, "N": -1.17}, "charges_of_unlike_sites_e": {"C1": 1.74, "C2": 0.3, "C3": 0.29, "C4": 0.3, "C5": 1.75, "C6": 1.74, "C7": 0.29, "H1": 0.52, "H2": 0.08, "H3": 0.61, "H4": 0.07, "H5": 0.6, "H6": 0.51, "H7": 0.51, "H8": 0.07, "H9": 0.1, "H10": 0.51, "H11": 0.08, "H12": 0.11, "H13": 0.51, "H14": 0.49, "H15": 0.1, "H16": 0.53, "H17": 0.53, "H18": 0.63, "H19": 0.08, "H20": 0.63, "O1": -1.26, "O2": -1.28, "O3": -1.28, "O4": -1.23, "O5": -1.29, "O6": -1.28, "O7": -1.27, "O8": -1.27}, "mean_basin_volumes_Å3": {"C": 6.8, "H": 3.7, "O": 17.5, "N": 11.9}}, "structure": {"cell": {"a": 8.476, "b": 9.018, "c": 9.241, "alpha": 65.24, "beta": 71.39, "gamma": 84.38}, "sites": [["C", "2i", 0.0531, 0.4287, 0.4853], ["C", "2i", 0.1792, 0.2155, 0.1085], ["C", "2i", 0.2239, 0.0186, 0.3702], ["C", "2i", 0.2432, 0.2695, 0.9207], ["C", "2i", 0.2571, 0.8079, 0.0537], ["C", "2i", 0.2984, 0.7212, 0.9321], ["C", "2i", 0.34, 0.8972, 0.4489], ["H", "2i", 0.0143, 0.3694, 0.9061], ["H", "2i", 0.0547, 0.1576, 0.1611], ["H", "2i", 0.0814, 0.0643, 0.7938], ["H", "2i", 0.104, 0.9587, 0.4017], ["H", "2i", 0.1994, 0.1759, 0.6303], ["H", "2i", 0.1606, 0.4218, 0.7188], ["H", "2i", 0.1658, 0.5074, 0.8507], ["H", "2i", 0.1741, 0.3181, 0.1435], ["H", "2i", 0.2017, 0.1152, 0.4152], ["H", "2i", 0.2121, 0.6921, 0.4861], ["H", "2i", 0.2354, 0.1684, 0.8874], ["H", "2i", 0.3014, 0.8695, 0.5823], ["H", "2i", 0.3208, 0.0063, 0.1374], ["H", "2i", 0.3723, 0.7577, 0.3081], ["H", "2i", 0.3715, 0.3169, 0.8705], ["H", "2i", 0.4069, 0.1582, 0.1534], ["H", "2i", 0.4075, 0.6585, 0.4998], ["H", "2i", 0.3837, 0.4266, 0.4031], ["H", "2i", 0.4689, 0.9457, 0.393], ["H", "2i", 0.4755, 0.6191, 0.7266], ["O", "2i", 0.0016, 0.3495, 0.4256], ["O", "2i", 0.1079, 0.8296, 0.116], ["O", "2i", 0.1803, 0.646, 0.9342], ["O", "2i", 0.1856, 0.062, 0.711], ["O", "2i", 0.1853, 0.4044, 0.5267], ["O", "2i", 0.3809, 0.8492, 0.0795], ["O", "2i", 0.4467, 0.7315, 0.8404], ["O", "2i", 0.4959, 0.5594, 0.6537], ["N", "2i", 0.14, 0.4016, 0.8422], ["N", "2i", 0.2935, 0.0965, 0.1852], ["N", "2i", 0.3342, 0.7411, 0.4318]], "relaxed_in": "r²SCAN+rVV10", "starting_structure": "a measured one from the Crystallography Open Database"}, "ground_state": {"method": "r²SCAN+rVV10", "program": "our DFT code", "energy_above_hull_meV_per_atom": 101, "magnetic_order": "none"}, "notes_on_the_results": {"notes": ["The basins leave out 2% of the cell, where the density is under 0.001 electrons per bohr³.", "The remaining notes are on the crystal's structure and ground state.", "Its volume ends 5% smaller than in the measured structure from which it began. The calculation leaves out thermal and zero-point expansion."]}, "run_times": {"this_property": ["Our DFT code, r²SCAN+rVV10 single point with Bader charges (76 atoms, 64 k-points): 59 s on 16 vCPUs (Intel Xeon)."]}}